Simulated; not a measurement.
{"conductor": "Ir (fcc)", "boundary": "Σ11 (113)[1-10] symmetric tilt boundary", "disorientation_deg": 50.5, "guest": "N", "series": ["The resistance that guests add to the Σ11 (113)[1-10] symmetric tilt boundary of Ir (fcc)", "The resistance that N adds to conductors' grain boundaries"], "method": "Landauer transmission at zero bias between two semi-infinite perfect crystals, from plane-wave PAW DFT in our DFT code, in r²SCAN, PBEsol, LAK (the meta-GGA of Lebeda, Aschebrock and Kümmel) and PBEsol+SOC (with spin–orbit coupling), all on one structure. The junction's potential comes from a slab of 44 atoms, with about 15 Å or more of each crystal, k-points that span 38 Å or more, a Gaussian smearing of 0.1 eV and no search for lower electronic states. Each crystal's potential comes from a bulk run of its own. The plane waves fade out smoothly around 570 eV in r²SCAN, 480 eV in PBEsol, 570 eV in LAK and 480 eV in PBEsol+SOC. The conductance per area, G, is averaged over the electrons' energies at 300 K, with the atoms at rest, and is summed over 1,930 inequivalent k-points in r²SCAN, which the program refined. With G₁ and G₂ the perfect crystals' ballistic conductances, the specific resistance is 1/G − (1/G₁ + 1/G₂)/2, a formula that takes the arriving electrons' directions to be randomised. 1 fΩ m² is 10⁻¹⁵ Ω m². Those sizes and methods are of the cell with 8.16 guests per nm². The clean boundary has the same cutoffs, in its own repeat.", "structure_found_by": "The clean boundary is flat, ordered and at 0 K. 2,755 trials on interatomic potentials, ranked by the learned potential PET-MAD, proposed its forms. r²SCAN relaxed the best in a periodic bicrystal, whose boundaries are about 13 Å apart, and this is the lowest that ended soundly, or the simplest that ties with it. It was then set between two perfect crystals at r²SCAN's lattice, which were held at the offset of that bicrystal's grains, and r²SCAN relaxed the 20 Å between them again, in a slab with about 7 Å or more of each. At 1.17 guests per nm², a learned potential proposed the guest's sites, r²SCAN relaxed 7 of them, and the lowest sound one was taken. Each denser cell starts from that site in a smaller repeat, with no new search, so it needn't be the lowest form at its coverage, and whether it would form wasn't calculated. Every cell was relaxed as a bicrystal with guests at one of its two boundaries, whose grains could part and slide, and then between perfect crystals as the clean one was. The guests are an ordered array, and not a random one. The dilute guest had no moment over 0.1 μB, so no cell has spin.", "tests": "On 15 ordered grain boundaries in 11 conductors, 25 Å of each crystal in the slab changed the resistance by at most 0.5%. Relaxing a region about 10 Å thicker around each of those boundaries changed its resistance by at most 2%. As a second code, SIESTA with TBtrans repeated 200 of our smaller ordered boundaries in PBEsol, on the same structures and by the same formula. Of those, 95 had a guest, and 183 were drawn at random. It gave no result on 2 more. Our DFT code's whole resistance differed from SIESTA's by a median 1.3%, and by at most 20%. In seven null tests, in which the guest was the host's own atom in a shaken supercell, the resistance came within 1.5% of the clean boundary's, and our margin for a real change is twice that. Without the refined run, what the guests add in the main method moved by a median 0.2% of the clean boundary's resistance, and by at most 3%, in 51 cells of 19 cases. A null test at copper's coherent twin was then 3.6% off, so without that run the margin is 7% at a boundary that reflects under a tenth.", "lab_check": "We found no usable measurement of what a known amount of an impurity adds to a boundary's resistance. On elemental metals' clean boundaries this method missed its lab check, as in earlier studies, since real polycrystals resisted up to several times as much.", "the_dilute_site": {"about": "In r²SCAN, PBEsol and RPBE, on r²SCAN's structures, scaled to each method's lattice, at a fixed length and at 0 K. A negative energy favours the boundary over the guest's lowest site in the bulk. In 20 tests, twice the area moved such an energy by about 0.04 eV on average (3 to 6% of the mean size), and by 0.2 eV at most. The lab check above isn't of these energies.", "sort": "an added atom", "distance_from_the_boundary's_plane_A": 0.0, "segregation_energy_eV": {"r²SCAN": -0.5, "PBEsol": -0.61, "RPBE": -0.43}}, "by_coverage": [{"guests_per_nm2": 1.17, "guests'_spacing_along_their_rows_and_between_those_A": [9.0, 9.5], "doubts": ["Some of these results are doubtful; see the notes after them."], "results": {"r²SCAN": {"specific_resistance_fOhm_m2": 0.321, "conductance_per_fOhm_m2": 1.233, "perfect_crystal's_ballistic_conductance_per_fOhm_m2": 2.04, "percent_of_channels_reflected": 39.5, "program's_estimate_of_the_k_sum's_error_in_the_conductance_percent": 0.9}, "PBEsol": {"specific_resistance_fOhm_m2": 0.316, "conductance_per_fOhm_m2": 1.245, "perfect_crystal's_ballistic_conductance_per_fOhm_m2": 2.05, "percent_of_channels_reflected": 39.3, "program's_estimate_of_the_k_sum's_error_in_the_conductance_percent": 0.8}, "LAK": {"specific_resistance_fOhm_m2": 0.333, "conductance_per_fOhm_m2": 1.201, "perfect_crystal's_ballistic_conductance_per_fOhm_m2": 2.0, "percent_of_channels_reflected": 40.0, "program's_estimate_of_the_k_sum's_error_in_the_conductance_percent": 0.8}, "PBEsol+SOC": {"specific_resistance_fOhm_m2": 0.361, "conductance_per_fOhm_m2": 1.14, "perfect_crystal's_ballistic_conductance_per_fOhm_m2": 1.94, "percent_of_channels_reflected": 41.2, "program's_estimate_of_the_k_sum's_error_in_the_conductance_percent": 1.0}}, "clean_boundary's_specific_resistance_fOhm_m2": {"r²SCAN": 0.284, "PBEsol": 0.279, "LAK": 0.298, "PBEsol+SOC": 0.328}, "added_resistance_fOhm_m2": {"r²SCAN": 0.036, "PBEsol": 0.037, "LAK": 0.035, "PBEsol+SOC": 0.033}, "added_as_percent_of_the_clean": {"r²SCAN": 13, "PBEsol": 13, "LAK": 12, "PBEsol+SOC": 10}, "agreement": "All 4 methods with a value have it raise the resistance, by 10% to 13%.", "in_r²SCAN": {"guest's_neighbours_within_1.25_times_its_shortest_bonds_A": {"Ir": [1.95, 2.03, 2.03, 2.03, 2.03]}, "widening_over_the_clean_boundary_A": 0.05, "grains'_slide_from_the_start_A": 0.0, "largest_change_in_a_distance_under_3.5_A_from_the_start_A": 0.01, "guest's_Bader_charge_e": -0.99}, "notes_on_the_results": {"doubts": ["In r²SCAN and PBEsol and LAK and PBEsol+SOC this cell or the clean one lacks the second, refined self-consistent run, so their difference is less sure."]}}, {"guests_per_nm2": 2.72, "guests'_spacing_along_their_rows_and_between_those_A": [6.1, 6.0], "doubts": ["Some of these results are doubtful; see the notes after them."], "results": {"r²SCAN": {"specific_resistance_fOhm_m2": 0.366, "conductance_per_fOhm_m2": 1.168, "perfect_crystal's_ballistic_conductance_per_fOhm_m2": 2.04, "percent_of_channels_reflected": 42.7, "program's_estimate_of_the_k_sum's_error_in_the_conductance_percent": 0.8}, "PBEsol": {"specific_resistance_fOhm_m2": 0.358, "conductance_per_fOhm_m2": 1.181, "perfect_crystal's_ballistic_conductance_per_fOhm_m2": 2.05, "percent_of_channels_reflected": 42.3, "program's_estimate_of_the_k_sum's_error_in_the_conductance_percent": 0.8}, "LAK": {"specific_resistance_fOhm_m2": 0.382, "conductance_per_fOhm_m2": 1.135, "perfect_crystal's_ballistic_conductance_per_fOhm_m2": 2.0, "percent_of_channels_reflected": 43.4, "program's_estimate_of_the_k_sum's_error_in_the_conductance_percent": 0.7}, "PBEsol+SOC": {"specific_resistance_fOhm_m2": 0.396, "conductance_per_fOhm_m2": 1.096, "perfect_crystal's_ballistic_conductance_per_fOhm_m2": 1.94, "percent_of_channels_reflected": 43.4, "program's_estimate_of_the_k_sum's_error_in_the_conductance_percent": 0.9}}, "clean_boundary's_specific_resistance_fOhm_m2": {"r²SCAN": 0.284, "PBEsol": 0.279, "LAK": 0.298, "PBEsol+SOC": 0.328}, "added_resistance_fOhm_m2": {"r²SCAN": 0.081, "PBEsol": 0.08, "LAK": 0.084, "PBEsol+SOC": 0.068}, "added_as_percent_of_the_clean": {"r²SCAN": 29, "PBEsol": 29, "LAK": 28, "PBEsol+SOC": 21}, "agreement": "All 4 methods with a value have it raise the resistance, by 21% to 29%.", "in_r²SCAN": {"guest's_neighbours_within_1.25_times_its_shortest_bonds_A": {"Ir": [1.95, 2.03, 2.03, 2.03, 2.03]}, "widening_over_the_clean_boundary_A": 0.11, "grains'_slide_from_the_start_A": 0.0, "largest_change_in_a_distance_under_3.5_A_from_the_start_A": 0.44, "guest's_Bader_charge_e": -0.98}, "notes_on_the_results": {"doubts": ["In r²SCAN and PBEsol and LAK and PBEsol+SOC this cell or the clean one lacks the second, refined self-consistent run, so their difference is less sure."]}}, {"guests_per_nm2": 8.16, "guests'_spacing_along_their_rows_and_between_those_A": [2.7, 4.5], "doubts": ["Some of these results are doubtful; see the notes after them."], "results": {"r²SCAN": {"specific_resistance_fOhm_m2": 0.527, "conductance_per_fOhm_m2": 0.9819, "perfect_crystal's_ballistic_conductance_per_fOhm_m2": 2.04, "percent_of_channels_reflected": 51.8, "program's_estimate_of_the_k_sum's_error_in_the_conductance_percent": 0.6}, "PBEsol": {"specific_resistance_fOhm_m2": 0.509, "conductance_per_fOhm_m2": 1.004, "perfect_crystal's_ballistic_conductance_per_fOhm_m2": 2.05, "percent_of_channels_reflected": 51.1, "program's_estimate_of_the_k_sum's_error_in_the_conductance_percent": 0.6}, "LAK": {"specific_resistance_fOhm_m2": 0.556, "conductance_per_fOhm_m2": 0.9472, "perfect_crystal's_ballistic_conductance_per_fOhm_m2": 2.0, "percent_of_channels_reflected": 52.7, "program's_estimate_of_the_k_sum's_error_in_the_conductance_percent": 0.7}, "PBEsol+SOC": {"specific_resistance_fOhm_m2": 0.545, "conductance_per_fOhm_m2": 0.9421, "perfect_crystal's_ballistic_conductance_per_fOhm_m2": 1.94, "percent_of_channels_reflected": 51.4, "program's_estimate_of_the_k_sum's_error_in_the_conductance_percent": 0.8}}, "clean_boundary's_specific_resistance_fOhm_m2": {"r²SCAN": 0.284, "PBEsol": 0.279, "LAK": 0.298, "PBEsol+SOC": 0.328}, "added_resistance_fOhm_m2": {"r²SCAN": 0.243, "PBEsol": 0.23, "LAK": 0.258, "PBEsol+SOC": 0.217}, "added_as_percent_of_the_clean": {"r²SCAN": 86, "PBEsol": 83, "LAK": 86, "PBEsol+SOC": 66}, "agreement": "All 4 methods with a value have it raise the resistance, by 66% to 86%.", "in_r²SCAN": {"guest's_neighbours_within_1.25_times_its_shortest_bonds_A": {"Ir": [1.9, 2.1, 2.1, 2.1, 2.1]}, "widening_over_the_clean_boundary_A": 0.41, "grains'_slide_from_the_start_A": 0.01, "largest_change_in_a_distance_under_3.5_A_from_the_start_A": 0.3, "guest's_Bader_charge_e": -0.96}, "notes_on_the_results": {"doubts": ["In r²SCAN and PBEsol and LAK and PBEsol+SOC this cell or the clean one lacks the second, refined self-consistent run, so their difference is less sure."]}}], "the_boundary": {"about": "In r²SCAN, for the clean boundary in the periodic bicrystal. A bond joins atoms within 3.28 Å. An atom is disturbed if its neighbours lie, as a root mean square, over a tenth of the shortest bond from their places in either grain.", "lattice_constants_A": [3.845, 3.845, 3.845], "energy_J_m2": 0.605, "excess_volume_A3_per_A2": 0.13, "repeat's_area_A2": 12.3, "the_boundary's_plane_is": "a mirror", "disturbed_atoms_per_nm2": 24.5, "net_bonds_missing_per_nm2": 8.2, "shortest_distances_A": {"bicrystal": {"Ir–Ir": 2.58}, "bulk": {"Ir–Ir": 2.72}}}, "structure_at_8.16_guests_per_nm2": {"guest's_place_among_the_atoms_between_counted_from_0": 9, "repeat_in_the_plane_A": [[2.7188, 0.0, 0.0], [1.3594, 4.5086, 0.0]], "lower_crystal": {"fills_the_heights_below_A": 2.961, "vectors_A": [[-2.7188, 0.0, 0.0], [1.3594, -4.5086, 0.0], [1.3594, -2.0494, 1.1593]], "atoms_A": [["Ir", 2.04, 3.493, 7.018]]}, "atoms_between_A": [["Ir", 0.68, 0.625, 3.551], ["Ir", 3.399, 3.083, 4.695], ["Ir", 2.04, 1.034, 5.874], ["Ir", 2.04, 3.497, 7.01], ["Ir", 0.68, 1.452, 8.191], ["Ir", 3.399, 3.883, 9.315], ["Ir", 2.04, 1.872, 10.54], ["Ir", 2.04, 4.344, 11.573], ["Ir", 0.681, 1.945, 13.086], ["N", 3.399, 3.843, 13.09], ["Ir", 2.04, 4.351, 14.603], ["Ir", 2.04, 1.879, 15.634], ["Ir", 3.399, 3.889, 16.861], ["Ir", 0.68, 1.458, 17.984], ["Ir", 2.04, 3.503, 19.165], ["Ir", 2.04, 1.04, 20.301], ["Ir", 3.399, 3.089, 21.48], ["Ir", 0.68, 0.631, 22.624]], "upper_crystal": {"fills_the_heights_above_A": 23.214, "vectors_A": [[2.7188, 0.0, 0.0], [-1.3594, 4.5086, 0.0], [-1.3594, 2.0494, 1.1593]], "atoms_A": [["Ir", 2.039, 3.498, 19.157]]}}, "run_times": ["r²SCAN relaxation between two leads, in our DFT code, 2 runs (29 to 30 atoms): 38 to 86 s each on 16 vCPUs (AMD EPYC).", "r²SCAN relaxation of a bicrystal and its third vector, in our DFT code, 2 runs (154 to 155 atoms): 13 to 18 s each on one H200.", "r²SCAN relaxation between two leads, in our DFT code, 2 runs (88 to 204 atoms): 18 to 33 s each on one H200.", "r²SCAN transmission in our DFT code (302 atoms): 537 s on one H200.", "PBEsol transmission in our DFT code (302 atoms): 513 s on one H100.", "LAK transmission in our DFT code (302 atoms): 540 s on one H200.", "transmission in our DFT code, with no result as it ran out of memory: 149 s on one H200.", "PBEsol+SOC transmission in our DFT code, in which at least one calculation stopped for want of memory: 4 s on 32 vCPUs (AMD EPYC).", "PBEsol+SOC transmission in our DFT code (302 atoms): 7,146 s on one H100.", "r²SCAN transmission in our DFT code, 2 runs (43 to 44 atoms): 221 to 730 s each on 16 vCPUs (AMD EPYC).", "PBEsol transmission in our DFT code, 2 runs (43 to 44 atoms): 453 to 780 s each on 16 vCPUs (AMD EPYC, Intel Xeon).", "LAK transmission in our DFT code, 2 runs (43 to 44 atoms): 226 to 704 s each on 16 vCPUs (AMD EPYC).", "PBEsol+SOC transmission in our DFT code, 2 runs (43 to 44 atoms): 1,510 to 5,384 s each on 32 vCPUs (Intel Xeon).", "r²SCAN relaxation of a bicrystal and its third vector, in our DFT code, 4 runs (22 to 67 atoms): 23 to 186 s each on 16 vCPUs (AMD EPYC).", "r²SCAN transmission in our DFT code (130 atoms): 1,566 s on 32 vCPUs (AMD EPYC).", "PBEsol transmission in our DFT code (130 atoms): 1,070 s on 32 vCPUs (AMD EPYC).", "LAK transmission in our DFT code (130 atoms): 4,254 s on 32 vCPUs (Intel Xeon).", "PBEsol+SOC transmission in our DFT code (130 atoms): 453 s on one H200."]}